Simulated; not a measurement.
{"formula": "SrInPaO5", "space_group": "C2/c", "property": "refractive index and optical absorption", "method": {"name": "r²SCAN by independent particles, moved to HSE06's gap, without excitons, local fields, phonons or spin–orbit coupling", "program": "dft", "known_error": "In our tests on 54 crystals with direct gaps over 1.2 eV, it missed the refractive index measured below the gap by 3% on average, while Abbe numbers were about a quarter too high, and absorption near the edge was often only half the measured."}, "notes": ["If p, d or f levels of Pa form a band edge, spin–orbit coupling mixes them, which can brighten a weak or forbidden transition, though not one that parity forbids, and can shrink the spread between polarisations. r²SCAN misplaces the f levels of Pa, so the transitions from or to them are unreliable.", "The onsets share the error of HSE06's gap. In our three tests on gaps that end in an empty f level, HSE06 without spin–orbit coupling lay 0 to 1.1 eV above the measured optical gap.", "The remaining notes are on the crystal's structure and ground state.", "Few compounds of Pa have been made, so a missing competing phase is likelier than usual.", "Where empty 5f levels set the gap, that in r²SCAN can be far narrower than a hybrid functional's, and we haven't tested it against measurement.", "With spin–orbit coupling a gap in r²SCAN is usually too narrow, so it needn't be nearer the real one than the gap without."], "caution": "Some of these results are doubtful; see the notes after them.", "values": {"refractive_index_at_long_wavelengths": 1.88, "electronic_permittivity": 3.54, "refractive_index_at_589_nm": 1.92, "refractive_index_at_589_nm_by_polarisation": {"at 5° from c": 1.91, "nearly perpendicular to the bc plane": 1.92, "along b": 1.93}, "birefringence_at_long_wavelengths": 0.016, "birefringence_at_589_nm": 0.014, "abbe_number": 34, "onset_of_direct_absorption_at_1_per_μm_eV": 4.81, "onset_above_band_gap_eV": 0.46, "onset_of_direct_absorption_at_10_per_μm_eV": 5.49, "direct_absorption_at_589_nm_per_μm": 0, "efficiency_of_an_ideal_solar_cell_0.5_μm_thick_by_direct_absorption_percent": 0.0}, "structure": {"cell": {"a": 7.31, "b": 10.062, "c": 8.061, "beta": 113.85}, "sites": [["Sr", "4e", 0, 0.3283, 0.25], ["In", "4e", 0, 0.681, 0.25], ["Pa", "4a", 0, 0, 0], ["O", "4e", 0, 0.0799, 0.25], ["O", "8f", 0.1091, 0.2017, 0.6042], ["O", "8f", 0.1896, 0.4556, 0.9214]], "relaxed_in": "r²SCAN", "starting_structure": "a calculated one from the Alexandria database"}, "ground_state": {"method": "r²SCAN", "program": "dft", "energy_above_hull_meV_per_atom": 138, "magnetic_order": "none"}, "notes_on_the_results": {"notes": ["Every transition is moved up by 1.05 eV, which makes the least direct gap 4.51 eV, as in HSE06. The band gap in HSE06 is 4.35 eV, and without phonons nothing is absorbed between the two.", "The transition across r²SCAN's least direct gap, at Γ, is weak: its Kane energy 2|p|²/m is 0.22 eV, as a mean over polarisations. The first transition at that point whose mean Kane energy is 1 eV or more lies 1.18 eV higher.", "Some polarisation reaches 1 per μm at 4.64 eV, and at 5.06 eV all of them do, a spread of 0.42 eV. The first polarisation lies nearly perpendicular to the ab plane and the last along b, 90° apart.", "Up to 12 eV, the mean ε₂, smoothed by 0.1 eV, has peaks of 3.8 at 8.2 eV and 3.8 at 10.8 eV.", "Spin–orbit coupling, which is left out, narrows the least direct gap by 0.26 eV, and may move the onsets by as much."]}, "run_times": {"this_property": ["HSE06 single point with band energies (16 atoms, 3×3×3 k-mesh, bands at 6 k-points): 2.0 min on 16 vCPUs (Intel Xeon).", "r²SCAN single point with independent-particle optics (16 atoms, 63 k-points, 155 bands, k·p interpolation between the k-points): 2.8 min on 4 vCPUs (Intel Xeon).", "r²SCAN single point with independent-particle optics (16 atoms, 63 k-points, 1 k-point for the optics, 62 empty bands): 64 s on 4 vCPUs (Intel Xeon).", "Together these used 48 vCPU-minutes."]}}